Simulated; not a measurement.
{"formula": "GaSnSbO6", "space_group": "P-31c", "property": "Seebeck coefficient against doping and temperature", "of": {"carriers": "holes"}, "method": {"name": "Boltzmann equation at a constant relaxation time, on r²SCAN's bands with spin–orbit coupling", "program": "The DFT code and BoltzTraP2 26.3.1", "known_error": "In our only tests with gaps over 1 eV in r²SCAN, on three oxides and TiCoSb, whose gaps reach 2.2 eV, it fell short of all 14 measured coefficients, typically by a third. Our checks add no k-points between the lines that a note describes, so a value can occasionally be off by several times what they show, above all where many bands cross near an edge, as in a supercell."}, "notes": ["Each mass is that of one parabolic band with as many holes and the same conductivity or Seebeck coefficient.", "The values without an axis are for grains of all orientations side by side.", "While one sign of carrier conducts, the coefficient depends on how the relaxation time changes with energy, and not on its length. The second set of values has scattering in proportion to the density of states, which in doped crystals missed measurements by more, nearly always falling short, and sometimes had the wrong sign.", "Doping only moves the Fermi level in the static crystal's bands, which is crude at 10²¹ per cm³. Phonon drag and polarons are left out, and whether the crystal can be so doped or so heated isn't calculated.", "The remaining notes are on the crystal's structure and ground state.", "The gap of an oxide of Zn, Cd, In or tetravalent Sn in r²SCAN is often half the real one."], "caution": "Some of these results are doubtful; see the notes after them.", "values": {"net_doping_per_cm3": [1e+18, 1e+19, 1e+20, 1e+21], "seebeck_coefficient_microvolt_per_K": {"300 K": [875, 677, 479, 284], "600 K": [923, 725, 526, 327], "900 K": [940, 742, 544, 344]}, "seebeck_coefficient_with_scattering_by_density_of_states_microvolt_per_K": {"300 K": [845, 646, 449, 265], "600 K": [942, 744, 545, 348], "900 K": [931, 766, 568, 369]}, "seebeck_coefficient_by_axis_microvolt_per_K": {"a": {"300 K": [899, 700, 502, 304], "600 K": [942, 743, 545, 345], "900 K": [960, 762, 564, 364]}, "c": {"300 K": [870, 672, 474, 280], "600 K": [919, 720, 522, 323], "900 K": [935, 737, 538, 339]}}, "conductivity_over_relaxation_time_1e18_per_ohm_m_s": {"300 K": [0.0051, 0.051, 0.5, 4.9], "600 K": [0.0046, 0.046, 0.46, 4.6], "900 K": [0.0044, 0.044, 0.44, 4.4]}, "conductivity_over_relaxation_time_by_axis_1e18_per_ohm_m_s": {"a": {"300 K": [0.0012, 0.012, 0.12, 1.3], "600 K": [0.0013, 0.013, 0.13, 1.3], "900 K": [0.0014, 0.014, 0.14, 1.4]}, "c": {"300 K": [0.013, 0.13, 1.3, 12], "600 K": [0.011, 0.11, 1.1, 11], "900 K": [0.011, 0.11, 1.1, 10]}}, "fermi_level_below_the_valence_band_top_eV": {"300 K": [-0.2, -0.14, -0.08, -0.02], "600 K": [-0.45, -0.33, -0.21, -0.09], "900 K": [-0.71, -0.53, -0.35, -0.17]}, "conductivity_mass_in_electron_masses": {"300 K": [5.6, 5.6, 5.6, 5.7], "600 K": [6.1, 6.1, 6.1, 6.1], "900 K": [6.3, 6.3, 6.3, 6.4]}, "seebeck_mass_in_electron_masses": {"300 K": [19, 19, 19, 19], "600 K": [14, 14, 14, 14], "900 K": [11, 11, 11, 10]}, "highest_power_factor_over_relaxation_time_1e10_W_per_m_K2_s": {"300 K": 40, "600 K": 49, "900 K": 52}, "doping_at_that_power_factor_per_cm3": {"300 K": 1e+21, "600 K": 1e+21, "900 K": 1e+21}, "seebeck_coefficient_at_that_power_factor_microvolt_per_K": {"300 K": 284, "600 K": 327, "900 K": 344}, "gap_of_these_bands_eV": 1.95}, "structure": {"cell": {"a": 5.071, "c": 8.902}, "sites": [["Ga", "2c", "1/3", "2/3", 0.25], ["Sn", "2b", 0, 0, 0], ["Sb", "2d", "2/3", "1/3", 0.25], ["O", "12i", 0.0008, 0.3435, 0.1304]], "relaxed_in": "r²SCAN", "starting_structure": "a calculated one from the Alexandria database"}, "ground_state": {"method": "r²SCAN", "program": "dft", "energy_above_hull_meV_per_atom": 50, "magnetic_order": "none"}, "notes_on_the_results": {"notes": ["The holes are so heavy that they may hop rather than move in bands, which the calculation assumes.", "The bands have a gap of 1.95 eV, against a gap of 1.95 eV without spin–orbit coupling.", "Within 0.3 eV of their top, the valence bands have maxima at Γ (one valley), at L (one valley, 0.04 eV lower), at a point near k = (0.67, −0.33, 0.35) (2 valleys, 0.06 eV lower) and at L (3 valleys, 0.18 eV lower). Here k is in the reciprocal axes of the conventional cell. Valleys with a barrier of under 15 meV between them count as one. Where two bands cross, the interpolation can make the crossing look like a valley.", "The sums count the calculated bands' states within 1.2 eV of the band edges, with BoltzTraP2's limit on the Fermi function's argument (fd._FD_XMAX) set to 60. For the second set, our script finds the mean squared velocity at each energy in bins of 0.005 meV, on up to eight randomly shifted k-meshes.", "BoltzTraP2 interpolated the bands from 823 k-points that symmetry leaves distinct, and misses further points near the edges by about 2 meV. The crystal's lattice planes lie up to 8.9 Å apart, so each k-point near a band edge was put on a line of 20 across the zone, at right angles to those planes. As a check, the sums were repeated with lines of half as many, and with a Fourier series that is smoother from one line to the next, each time with other random shifts. That changes the given tables of Seebeck coefficients and conductivities by 4% or less, with a coefficient's size taken as at least 86 μV/K and at most 500.", "At 900 K and light doping, the undoped crystal's own electrons and holes shrink the second set's values. Those values then hang on the gap.", "The highest power factor is sought among the dopings of 10¹⁷ to 10²¹ per cm³ that give the coefficient the carriers' own sign, and leave the Fermi level within 0.5 eV of the gap. At 300, 600 and 900 K it is still rising at one of those limits."]}, "run_times": {"this_property": ["r²SCAN+SOC single point with band energies, 3 runs (18 atoms, 48 k-points): from 21 s (bands at 40 k-points) to 63 s (bands at 182 k-points) on 16 vCPUs (Intel Xeon), summing to 1.8 min.", "r²SCAN+SOC single point with band energies, 3 runs (18 atoms, 48 k-points): from 1.7 min (bands at 194 k-points) to 12 min (bands at 193 k-points) on 16 vCPUs (Intel Xeon), summing to 16 min.", "BoltzTraP2, band interpolation and Boltzmann transport, 3 runs (18 atoms, 14 bands): from 34 s (613 irreducible k-points) to 44 s (823 irreducible k-points) on 4 vCPUs (Intel Xeon), summing to 1.9 min.", "BoltzTraP2, band interpolation and search for valleys (18 atoms, 14 bands, 249 irreducible k-points): 4 s on 4 vCPUs (Intel Xeon).", "Together these used 4.8 vCPU-hours."]}}